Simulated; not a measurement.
{"formula": "Mg5Pt2Bi2", "space_group": "Cmce", "property": "Bader charges", "method": {"name": "r²SCAN, with Bader's analysis of the density", "program": "our DFT code", "known_error": "In our tests on over 100 crystals, our DFT code's and VASP's mean charges of an element differed by 0.01 e in the median, and by about 0.3 e at most, in perchlorates, where our DFT code's match a calculation with all the electrons."}, "notes": ["A Bader charge is not an oxidation state: in a salt it's usually smaller, and in an alloy it also counts how the atoms share the space.", "Our own script averages the atoms' charges, and gives any maximum of the density on a bond between two like atoms of a non-metal or metalloid to those atoms.", "Electrons between the atoms, as in an electride, count as an atom's unless the density has a maximum there.", "The values leave out spin–orbit coupling."], "structure": {"cell": {"a": 15.042, "b": 7.17, "c": 7.281}, "sites": [["Mg", "4a", 0, 0, 0], ["Mg", "16g", 0.1115, 0.1591, 0.3391], ["Pt", "8f", 0, 0.138, 0.6351], ["Bi", "8d", 0.2125, 0, 0]], "relaxed_in": "r²SCAN", "starting_structure": "a calculated one from the Alexandria database"}, "values": {"mean_charges_e": {"Mg": 1.57, "Pt": -2.5, "Bi": -1.42}, "mean_basin_volumes_Å3": {"Mg": 6.7, "Pt": 36.2, "Bi": 45.3}}, "ground_state": {"method": "r²SCAN", "program": "our DFT code", "energy_above_hull_meV_per_atom": 87, "magnetic_order": "none"}, "run_times": {"this_property": ["Our DFT code, r²SCAN single point with Bader charges (18 atoms, 300 k-points): 22 s on 16 vCPUs (Intel Xeon)."]}}